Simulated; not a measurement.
{"formula": "C16H12Cl4N2", "space_group": "P2_1/c", "property": "relaxed structure and formation energy", "method": {"name": "r²SCAN+rVV10", "program": "dft", "known_error": "On molecular and organic crystals with hydrogen in our tests, none with a Hubbard U, it put 14 formation energies 0.1 eV per atom below their measured enthalpies, and made volumes 5% too small, on average. Its competing phases and elements may have used any of our builds. Put on one zero, their energies agreed within 0.13 meV per atom in nine of ten, but about one magnetic run in fifty ended in another state."}, "notes": ["The hull is built from a list of measured and predicted phases of these elements, in the same method. Most of those were relaxed by a learned potential and then loosely by DFT, which in a few left the potential's cell as it was.", "The formation energy leaves out zero-point energy, which matters with so much hydrogen.", "The cohesive energy is relative to free atoms, and not to free molecules.", "An organic compound can lie far above the hull and still keep, since its bonds change only over high barriers.", "The groups are judged by their atoms' distances, and leave out bonds to metals.", "A label such as C1 counts that element's sites, in the structure's order.", "The formation energy is relative to graphite, H₂ molecules, N₂ molecules and Cl₂ molecules.", "Our list of phases has no other structure of this formula, so none was compared.", "In a crystal of molecules, the gap in r²SCAN+rVV10 was typically 35 to 45% narrower than by G₀W₀ in our tests."], "structure": {"cell": {"a": 13.637, "b": 3.852, "c": 14.727, "beta": 99.1}, "sites": [["C", "4e", 0.0788, 0.1627, 0.3621], ["C", "4e", 0.1002, 0.1897, 0.4648], ["C", "4e", 0.1931, 0.1443, 0.0076], ["C", "4e", 0.2054, 0.0429, 0.0999], ["C", "4e", 0.2707, 0.0832, 0.958], ["C", "4e", 0.2923, 0.6141, 0.6408], ["C", "4e", 0.3579, 0.5751, 0.4989], ["C", "4e", 0.3695, 0.6751, 0.5906], ["H", "4e", 0.0052, 0.055, 0.3405], ["H", "4e", 0.084, 0.0817, 0.8311], ["H", "4e", 0.134, -0.0018, 0.3367], ["H", "4e", 0.1456, 0.0855, 0.139], ["H", "4e", 0.2645, 0.1669, 0.8871], ["H", "4e", 0.4178, 0.6213, 0.4601], ["N", "4e", 0.0429, 0.0775, 0.5207], ["Cl", "4e", 0.3034, 0.7394, 0.7547], ["Cl", "4e", 0.4783, 0.8677, 0.6411]], "relaxed_in": "r²SCAN+rVV10", "before_relaxation": {"source": "a measured one from the Crystallography Open Database", "space_group": "P2_1/c", "cell": {"a": 13.685, "b": 4.062, "c": 14.857, "beta": 99.18}, "sites": [["C", "4e", 0.0731, 0.167, 0.3634], ["C", "4e", 0.0977, 0.1893, 0.4653], ["C", "4e", 0.1902, 0.145, 0.007], ["C", "4e", 0.2034, 0.0504, 0.0986], ["C", "4e", 0.2669, 0.0801, 0.9581], ["C", "4e", 0.2884, 0.6031, 0.6384], ["C", "4e", 0.3526, 0.5755, 0.4984], ["C", "4e", 0.3639, 0.6691, 0.5886], ["H", "4e", 0.0112, 0.0541, 0.3469], ["H", "4e", 0.068, 0.1154, 0.8379], ["H", "4e", 0.1244, 0.048, 0.3402], ["H", "4e", 0.1536, 0.0924, 0.133], ["H", "4e", 0.2603, 0.1427, 0.8972], ["H", "4e", 0.4028, 0.6172, 0.4645], ["N", "4e", 0.0435, 0.0768, 0.521], ["Cl", "4e", 0.2999, 0.7184, 0.7519], ["Cl", "4e", 0.4714, 0.8602, 0.6388]]}}, "values": {"formation_energy_eV_per_atom": -0.031, "energy_above_hull_meV_per_atom": 313, "cohesive_energy_eV_per_atom": 4.92, "band_gap_eV": 2.33, "gap_is_direct": false, "least_direct_gap_eV": 2.44, "density_g_per_cm3": 1.63, "volume_Å3_per_atom": 11.23, "magnetic_order": "none", "covalent_groups_of_non_metals_per_formula_unit": {"C16H12Cl4N2": 1}, "dimensions_of_bonding": 0, "is_polar": false, "nearest_neighbours_Å": {"C–H": 1.08, "C–N": 1.3, "C–C": 1.38, "C–Cl": 1.72}, "neighbours": {"C1": "3 H at 1.09 Å and 1 C at 1.50 Å", "C2": "1 N at 1.30 Å and 2 C at 1.47 and 1.50 Å", "C3": "3 C (2 at 1.40 and 1 at 1.47 Å)", "C4, C5 and C7": "1 H at 1.08 Å and 2 C at 1.38 to 1.40 Å (C–C–C 120 to 121°)", "C6 and C8": "2 C at 1.38 to 1.40 Å (119 to 121° apart) and 1 Cl at 1.72 to 1.73 Å", "H1, H2, H3, H4, H5 and H6": "1 C at 1.08 to 1.09 Å", "N": "1 C at 1.30 Å and 1 N at 1.37 Å (C–N–N 115°)", "Cl1 and Cl2": "1 C at 1.72 to 1.73 Å"}, "lowest_mixture_of_other_formulas": [{"formula": "C", "share_of_atoms": 0.456}, {"formula": "NH4(HCl)3Cl", "space_group": "R3c", "share_of_atoms": 0.235, "formation_energy_eV_per_atom": -0.674, "structure_is_by_analogy": true}, {"formula": "NH4Cl", "space_group": "P-43m", "share_of_atoms": 0.235, "formation_energy_eV_per_atom": -0.706, "structure_is_from": "the Materials Project"}, {"formula": "CH4", "space_group": "I-43m", "share_of_atoms": 0.073, "formation_energy_eV_per_atom": -0.258, "structure_is_from": "the Materials Project"}], "energy_above_that_mixture_meV_per_atom": 313}, "measured": ["Measured at an unlisted temperature: a = 13.685 Å, b = 4.062 Å, c = 14.857 Å and β = 99.18° (Zeitschrift für Kristallographie - New Crystal Structures 223, 471, 2008; COD 8102360). The relaxed volume is 6.3% smaller. In the measured cell, the relaxed fractional coordinates put every atom but H within 0.11 Å of its measured place, and every H within 0.29 Å. A measured place of H is often rough, above all where it was found with X-rays, which hardly see H and put it too near the atom that it is bonded to."], "notes_on_the_results": {"notes": ["DFT reaches this structure both by itself and after a learned potential has taken the relaxation's first steps. No distortion of lower symmetry was looked for, except any that an order of spins or orbitals brings, so the crystal may be unstable against one.", "Its volume ends 6% smaller than in the measured structure from which it began. The calculation leaves out thermal and zero-point expansion.", "The strongest bonds, judged by their lengths, form separate C₁₆H₁₂N₂Cl₄ groups, and the shortest contact between those is H–H at 2.33 Å. Between atoms other than H it is C–N at 3.34 Å.", "No moments survive from a start with parallel spins.", "The band gap is indirect, from the zone-boundary point k = (0.5, 0.5, −0.5) to the zone-boundary point k = (0.5, 0, 0). The least direct gap lies at the zone-boundary point k = (0, 0.5, 0). Here k is in the reciprocal axes of the conventional cell."]}, "run_times": {"relaxation_and_ground_state": ["The learned potential PET-MAD, first guess at the structure, which DFT may not use (68 atoms): 55 s on 4 vCPUs (AMD EPYC).", "r²SCAN+rVV10 single point, 2 runs (68 atoms, 12 k-points, spin-polarised): 14 to 19 s each on 16 vCPUs (Intel Xeon).", "r²SCAN+rVV10 relaxation, 5 runs (68 atoms): from 17 s (15 k-points, 10 steps) to 35 s (12 k-points, 15 steps) on 16 vCPUs (Intel Xeon), summing to 1.9 min.", "r²SCAN+rVV10 single point with band energies, 2 runs (68 atoms, 18 k-points): 21 s (bands at 37 k-points) and 37 s (bands at 41 k-points) on 16 vCPUs.", "Together these used 59 vCPU-minutes."]}}